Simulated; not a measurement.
{"formula": "CuPdRhSe4", "space_group": "Imma", "property": "plasma frequency and Fermi velocity", "method": {"name": "r²SCAN", "program": "The DFT code and BoltzTraP2 26.3.1", "known_error": "In our tests on 28 metals, its plasma frequencies missed the measured ones by 13% in the median and were mostly too high, most of all in the magnets Fe and FeSn, at 1.7 and 2.6 times the measured."}, "notes": ["BoltzTraP2 interpolated the bands from 13824 irreducible k-points. The sums over the Fermi surface are at 300 K, without spin–orbit coupling. The plasma frequency is Drude's, unscreened. All electrons are taken to have one mean free path λ, which isn't calculated. Correlations that make electrons heavier are left out."], "structure": {"cell": {"a": 7.329, "b": 7.381, "c": 10.355}, "sites": [["Cu", "4e", 0, 0.25, 0.6277], ["Pd", "4a", 0, 0, 0], ["Rh", "4c", 0.25, 0.25, 0.25], ["Se", "8h", 0, 0.022, 0.2433], ["Se", "8i", 0.2341, 0.25, 0.0103]], "relaxed_in": "r²SCAN", "starting_structure": "a calculated one from the Alexandria database"}, "values": {"plasma_frequency_eV": 1.32, "rms_fermi_velocity_1e5_m_per_s": 1.99, "resistivity_times_mean_free_path_1e-16_ohm_m2": 73.7, "lowest_plasma_frequency_eV": 1.22, "highest_plasma_frequency_eV": 1.42, "resistivity_times_mean_free_path_along_best_axis_1e-16_ohm_m2": 71.7, "resistivity_times_mean_free_path_along_worst_axis_1e-16_ohm_m2": 77.0}, "ground_state": {"method": "r²SCAN", "program": "dft", "energy_above_hull_meV_per_atom": 0, "magnetic_order": "none"}, "notes_on_the_results": {"notes": ["The plasma frequency is 1.42 eV along a, 1.32 along b and 1.22 along c, with a root mean square of 1.32. On their own k-mesh, these sums have 0.34 states per eV and atom at the Fermi level.", "The resistivity times λ is 71.7 × 10⁻¹⁶ Ω m² along b, 72.5 along a and 77.0 along c, with a harmonic mean of 73.7."]}, "run_times": {"this_property": ["r²SCAN single point with band energies, 34 runs (14 atoms, 192 k-points): from 21 s (bands at 125 k-points) to 1.9 min (bands at 865 k-points) on 16 vCPUs (AMD EPYC), summing to 34 min.", "BoltzTraP2, band interpolation and Boltzmann transport, 5 runs (14 atoms, 5 bands): from 4 s (125 irreducible k-points) to 38 s (2,197 irreducible k-points) on 4 vCPUs (AMD EPYC), summing to 60 s.", "BoltzTraP2, band interpolation and Boltzmann transport, 2 runs (14 atoms, 5 bands): 3.7 min (6,346 irreducible k-points) and 14 min (13,824 irreducible k-points) on 32 vCPUs.", "Together these used 18 vCPU-hours."]}}